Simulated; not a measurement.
{"formula": "Y6Mg9Co2", "space_group": "Pnnm", "property": "Bader charges", "method": {"name": "r²SCAN, with Bader's analysis of the density", "program": "our DFT code", "known_error": "In our tests on over 100 crystals, our DFT code's and VASP's mean charges of an element differed by 0.01 e in the median, and by about 0.3 e at most, in perchlorates, where our DFT code's match a calculation with all the electrons."}, "notes": ["A Bader charge is not an oxidation state: in a salt it's usually smaller, and in an alloy it also counts how the atoms share the space.", "Our own script averages the atoms' charges, and gives any maximum of the density on a bond between two like atoms of a non-metal or metalloid to those atoms.", "Electrons between the atoms, as in an electride, count as an atom's unless the density has a maximum there.", "The remaining notes are on the crystal's structure and ground state.", "r²SCAN puts the magnetic metals Cr, Fe and Co too low in energy beside many of their compounds, so one that has been made can seem unstable, most of all where that element is among its competing phases.", "r²SCAN can give a metal moments that are too large, or that the real one lacks, and can choose the wrong order."], "caution": "Some of these results are doubtful; see the notes after them.", "structure": {"cell": {"a": 8.742, "b": 15.961, "c": 6.01}, "sites": [["Y", "4g", 0.0755, 0.3401, 0], ["Y", "4g", 0.2927, 0.5253, 0], ["Y", "4g", 0.3294, 0.1377, 0], ["Mg", "2a", 0, 0, 0], ["Mg", "4g", 0.2937, 0.7401, 0], ["Mg", "4g", 0.3204, 0.9315, 0], ["Mg", "8h", 0.0544, 0.8385, 0.2558], ["Co", "4f", 0, 0.5, 0.1843]], "relaxed_in": "r²SCAN", "starting_structure": "a calculated one from the Open Quantum Materials Database"}, "values": {"mean_charges_e": {"Y": 1.28, "Mg": null, "Co": -2.42}, "mean_basin_volumes_Å3": {"Y": 21.4, "Mg": 22.9, "Co": 31.9}, "electrons_outside_the_atoms_per_formula_unit": null}, "ground_state": {"method": "r²SCAN", "program": "our DFT code", "energy_above_hull_meV_per_atom": 8, "magnetic_order": "antiferromagnetic"}, "notes_on_the_results": {"notes": ["The density has maxima away from the nuclei, whose 2.12 electrons per formula unit belong to no atom.", "Some are so faint that a small change of the density could remove them. Mg has −0.08 e with them and about −0.32 without, so its charge is not settled.", "The basins leave out 5% of the cell, where the density is under 0.001 electrons per bohr³ or belongs to no atom."]}, "run_times": {"this_property": ["Our DFT code, r²SCAN single point with Bader charges (68 atoms, 72 k-points, spin-polarised): 32 min on 16 vCPUs (Intel Xeon)."]}}